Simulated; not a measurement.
{"formula": "Zr3Pt3Sb4", "space_group": "I-43d", "property": "electric field gradients and quadrupole couplings", "method": {"name": "r²SCAN", "program": "dft", "known_error": "In our tests on 74 crystals, 83 quadrupole couplings of various elements lay typically 10% from the measured ones, and within 25% four times in five, though small ones can be far off."}, "notes": ["The gradients are for atoms at rest. Vzz is the tensor's principal value of largest size. A coupling is the size of eQVzz/h, for the isotope's tabulated quadrupole moment Q (Stone, IAEA, INDC(NDS)-0833, 2021).", "Spin–orbit coupling is left out, which can move the gradients at and beside Pt and Sb. In our tests it moved some heavy elements' by next to nothing, and Bi's in Bi₂Se₃ by over half."], "caution": "The crystal's structure or ground state is in some doubt; see the notes after the results.", "structure": {"cell": {"a": 9.447}, "sites": [["Zr", "12a", 0.375, 0, 0.25], ["Pt", "12b", 0.875, 0, 0.25], ["Sb", "16c", 0.0903, 0.0903, 0.0903]], "relaxed_in": "r²SCAN", "starting_structure": "a calculated one from the Materials Project"}, "values": {"sites": {"Zr": {"Vzz_1e21_V_per_m2": 3.12, "asymmetry": 0.0, "isotope": "91Zr", "quadrupole_coupling_size_MHz": 13.3, "highest_NQR_line_MHz": 3.99}, "Pt": {"Vzz_1e21_V_per_m2": null}, "Sb": {"Vzz_1e21_V_per_m2": -15.1, "asymmetry": 0.0, "Vzz_axis": "along ⟨111⟩", "isotope": "121Sb", "quadrupole_coupling_size_MHz": 199, "highest_NQR_line_MHz": 59.6}}}, "ground_state": {"method": "r²SCAN", "program": "dft", "energy_above_hull_meV_per_atom": 64, "magnetic_order": "none"}, "notes_on_the_results": {"notes": ["In 10²¹ V/m², Vzz comes out as +7.24 (asymmetry 0.00) at Pt. That isn't given as a value, since it's what is left of large parts that cancel, on which our codes have disagreed.", "Among the atoms of Sb, Vzz lies along 4 different directions.", "By Löwdin's projections, Sb's p orbital along the axis of Vzz holds 1.32 electrons, and the two across it 1.16 each on average. These counts move charge from anions to cations, so they compare only between sites with like neighbours, and to about 0.03 electron. In our tests an imbalance of under 0.2 electron followed the gradient poorly.", "The remaining notes are on the crystal's structure and ground state.", "Without spin–orbit coupling, a narrow gap in r²SCAN of a compound of Sb, Te, Hg or Tl can be too wide as well as too narrow."]}, "run_times": {"this_property": ["r²SCAN single point with electric field gradients (20 atoms, 5×5×5 k-mesh): 29 s on 4 vCPUs (AMD EPYC).", "r²SCAN single point (20 atoms, 5×5×5 k-mesh): 43 s on 4 vCPUs (AMD EPYC).", "Together these used 4.8 vCPU-minutes."]}}